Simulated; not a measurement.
{"formula": "SrMgAl2Ge2", "space_group": "P-3m1", "property": "Bader charges", "method": {"name": "r²SCAN, with Bader's analysis of the density", "program": "our DFT code", "known_error": "In our tests on over 100 crystals, our DFT code's and VASP's mean charges of an element differed by 0.01 e in the median, and by about 0.3 e at most, in perchlorates, where our DFT code's match a calculation with all the electrons."}, "notes": ["A Bader charge is not an oxidation state: in a salt it's usually smaller, and in an alloy it also counts how the atoms share the space.", "Our own script averages the atoms' charges, and gives any maximum of the density on a bond between two like atoms of a non-metal or metalloid to those atoms.", "Electrons between the atoms, as in an electride, count as an atom's unless the density has a maximum there."], "values": {"mean_charges_e": {"Sr": 1.37, "Mg": 1.48, "Al": 0.71, "Ge": -2.14}, "mean_basin_volumes_Å3": {"Sr": 20.2, "Mg": 6.8, "Al": 16.5, "Ge": 34.8}}, "structure": {"cell": {"a": 4.6, "c": 7.072}, "sites": [["Sr", "1a", 0, 0, 0], ["Mg", "1b", 0, 0, 0.5], ["Al", "2d", "1/3", "2/3", 0.3445], ["Ge", "2d", "1/3", "2/3", 0.7175]], "relaxed_in": "r²SCAN", "starting_structure": "a calculated one from the Alexandria database"}, "ground_state": {"method": "r²SCAN", "program": "our DFT code", "energy_above_hull_meV_per_atom": 142, "magnetic_order": "none"}, "run_times": {"this_property": ["Our DFT code, r²SCAN single point with Bader charges (6 atoms, 847 k-points): 15 s on 4 vCPUs (Intel Xeon)."]}}